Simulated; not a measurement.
{"formula": "CsAu2PS4", "space_group": "I222", "property": "relaxed structure and formation energy", "method": {"name": "r²SCAN+rVV10", "program": "our DFT code"}, "notes": ["A learned potential took the relaxation's first steps, and DFT finished it. No distortion of lower symmetry was looked for, except any that an order of spins or orbitals brings, so the crystal may be unstable against one.", "The values with spin–orbit coupling rest on a further run, with no atom moved. All the others leave it out. In our tests on six compounds, our DFT code and VASP differed by 0.01 eV per atom on average in the coupling's effect on the formation energy.", "The hull is built from a list of measured and predicted phases of these elements, in the same method. Most of those were relaxed by a learned potential and then loosely by DFT, which in a few left the potential's cell as it was.", "In our tests the cohesive energies of 22 transition metals missed by 0.4 eV per atom on average, and a compound carries its elements' errors in proportion.", "The formation energy is relative to bcc Cs, fcc Au, black P (measured enthalpies usually start from red P or else from white P, which lies higher) and orthorhombic S₈.", "Our list of phases has no other structure of this formula, so none was compared.", "The gap in r²SCAN+rVV10 is typically 20 to 30% too narrow, by our tests.", "With spin–orbit coupling a gap in r²SCAN+rVV10 is usually too narrow, so it needn't be nearer the real one than the gap without."], "structure": {"cell": {"a": 6.072, "b": 8.067, "c": 8.747}, "sites": [["Cs", "2a", 0, 0, 0], ["Au", "4j", 0, 0.5, 0.1675], ["P", "2c", 0, 0, 0.5], ["S", "8k", 0.1827, 0.1569, 0.3615]], "relaxed_in": "r²SCAN+rVV10", "before_relaxation": {"source": "a calculated one from the Alexandria database", "space_group": "I222", "cell": {"a": 6.15, "b": 8.439, "c": 9.123}, "sites": [["Cs", "2a", 0, 0, 0], ["Au", "4j", 0, 0.5, 0.1612], ["P", "2c", 0, 0, 0.5], ["S", "8k", 0.182, 0.1498, 0.3652]]}}, "values": {"formation_energy_eV_per_atom": -0.528, "energy_above_hull_meV_per_atom": 41, "cohesive_energy_eV_per_atom": 3.56, "band_gap_eV": 2.0, "gap_is_direct": false, "least_direct_gap_eV": 2.1, "density_g_per_cm3": 5.32, "volume_Å3_per_atom": 26.78, "magnetic_order": "none", "formation_energy_with_spin_orbit_eV_per_atom": -0.516, "band_gap_with_spin_orbit_eV": 1.88, "least_direct_gap_with_spin_orbit_eV": 1.95, "dimensions_of_bonding": 3, "is_polar": false, "nearest_neighbours_Å": {"P–S": 2.07, "Au–S": 2.32, "Cs–S": 3.58}, "neighbours": {"Cs": "8 S at 3.58 Å", "Au": "2 S at 2.32 Å (167° apart) and 1 Au at 2.93 Å [4 more S at 3.43 to 3.53 Å]", "P": "4 S at 2.07 Å", "S": "1 P at 2.07 Å, 1 Au at 2.32 Å (P–S–Au 100°) and 2 Cs at 3.58 Å"}, "lowest_mixture_of_other_formulas": [{"formula": "Cs2Au2P2S6", "space_group": "C2/m", "share_of_atoms": 0.75, "formation_energy_eV_per_atom": -0.73, "structure_is_from": "OQMD"}, {"formula": "AuS", "space_group": "C2/m", "share_of_atoms": 0.25, "formation_energy_eV_per_atom": -0.089, "structure_is_from": "our own calculations"}], "energy_above_that_mixture_meV_per_atom": 41}, "notes_on_the_results": {"notes": ["No moments survive from a start with parallel spins.", "The band gap is indirect, from the zone-boundary point k = (0, 0, 1) to a point near k = (0.25, 0, 1). At their nearest, the two edges' k-points lie 0.26 Å⁻¹ apart. The least direct gap lies at a point near k = (0.17, 0, 1). Here k is in the reciprocal axes of the conventional cell."], "on_the_method": {"known_error": "On compounds with a large volume per atom in our tests, it missed measured formation enthalpies by 0.06 eV per atom and volumes by 1.7% on average. Its competing phases and elements may have used any of our builds. Put on one zero, their energies agreed within 0.13 meV per atom in nine of ten, but about one magnetic run in fifty ended in another state."}}, "run_times": {"relaxation_and_ground_state": ["The learned potential PET-MAD, first guess at the structure, which DFT may not use (8 atoms): 14 s on 4 vCPUs (AMD EPYC).", "Our DFT code, r²SCAN+rVV10 single point, 3 runs (8 atoms): from 13 s (32 k-points) to 24 s (192 k-points) on 4 vCPUs (Intel Xeon), summing to 58 s.", "Our DFT code, r²SCAN+rVV10 relaxation (8 atoms, 45 k-points, 6 steps): 10 s on 4 vCPUs (AMD EPYC).", "Our DFT code, r²SCAN+rVV10 single point with band energies, 2 runs (8 atoms, 45 k-points): 14 s (bands at 16 k-points) and 20 s (bands at 51 k-points) on 4 vCPUs (Intel Xeon).", "Our DFT code, r²SCAN+rVV10+SOC single point with band energies, 2 runs (8 atoms, 32 k-points): 11 s (bands at 11 k-points) and 14 s (with a search for the band edges over many further k-points) on 16 vCPUs (Intel Xeon).", "Together these used 14 vCPU-minutes."]}}